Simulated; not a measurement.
{"formula": "Zn3P2", "space_group": "P4_2/nmc", "property": "relaxed structure and ground state", "method": {"name": "OFR2", "program": "VASP 6.6.1", "in_general": "The crystal is relaxed with density functional theory in VASP, a plane-wave PAW code, using OFR2, a meta-GGA functional that takes the density's Laplacian in place of the orbitals' kinetic energy, with spin. DFT starts from a learned potential's guess (PET-MAD or PET-OMat) where that lies near the starting structure, and from the starting structure too where the guess goes far. A few collinear magnetic orders are tried wherever a moment survives, and the relaxation keeps the starting symmetry unless such an order lowers it. All this is at 0 K, for perfectly ordered crystals, without zero-point energy, spin–orbit coupling, a Hubbard U or long-range dispersion forces. VASP gives the energies, forces and stresses, and our own optimiser moves the atoms and the cell, with the stress corrected for the finite cutoff. In our tests 14 of 17 magnets with up to four atoms gave a result, for 4 to 38 core-hours each, and most larger ones hadn't after three hours on 16 CPUs. Its stress missed its energy's slope by enough to move the volumes of elemental H, Mn and Fe by 4 to 5%, and its forces on Zr were noisy by up to 0.08 eV/Å. Two elements that it doesn't take here converged in it to energies that seem too low by over 0.1 eV per atom, and a compound could do the same.", "caveats": ["In our tests this functional took one or more elements, which it isn't run on, to energies that seem too low by over 0.1 eV per atom. A compound could do the same."]}, "structure": {"origin_choice": 2, "cell": {"a": 7.997, "c": 11.253}, "sites": [["Zn", "8g", 0.25, 0.0322, 0.1352], ["Zn", "8g", 0.25, 0.5032, 0.3977], ["Zn", "8g", 0.25, 0.5323, 0.8565], ["P", "4c", 0.75, 0.25, 0.0042], ["P", "4d", 0.25, 0.25, 0.4962], ["P", "8f", 0.0039, 0.9961, 0.25]], "relaxed_in": "OFR2", "starting_structure": "a measured one from the Crystallography Open Database", "before_relaxation": {"space_group": "P4_2/nmc", "origin_choice": 2, "cell": {"a": 8.078, "c": 11.397}, "sites": [["Zn", "8g", 0.25, 0.0325, 0.1334], ["Zn", "8g", 0.25, 0.5033, 0.3962], ["Zn", "8g", 0.25, 0.5324, 0.8568], ["P", "4c", 0.75, 0.25, 0.0029], ["P", "4d", 0.25, 0.25, 0.4943], ["P", "8f", 0.0043, 0.9957, 0.25]]}}, "values": {"volume_Å3_per_atom": 17.99, "density_g_per_cm3": 4.76, "formation_energy_eV_per_atom": -0.219, "band_gap_eV": 0.43, "least_direct_gap_eV": 0.43, "magnetic_order": "none"}, "measured": ["Measured at an unlisted temperature: a = 8.078 Å and c = 11.397 Å (Zhurnal Strukturnoi Khimii 45, 889, 2004; COD 1539991). The relaxed volume is 3.2% smaller. In the measured cell, the relaxed fractional coordinates put every atom within 0.03 Å of its measured place."], "notes_on_the_results": {"notes": ["Relaxed Zn₃P₂: space group P4_2/nmc, 40 atoms in the primitive cell, 17.99 Å³ per atom, 4.76 g/cm³", "Neighbours: Zn1 has 4 P (1 at 2.34, 2 at 2.37 and 1 at 2.75 Å) and 3 Zn (1 at 2.97 and 2 at 3.02 Å) [ZnP₄ tetrahedron, uneven bonds, angles 102 to 117°]. Zn2 has 4 P (2 at 2.31 and 2 at 2.58 Å) and 5 Zn (1 at 2.97, 2 at 3.02 and 2 at 3.07 Å) [ZnP₄ tetrahedron, uneven bonds, angles 100 to 120°]. Zn3 has 4 P (1 at 2.34, 2 at 2.38 and 1 at 2.75 Å) [ZnP₄ tetrahedron, uneven bonds, angles 101 to 117°]. P1 has 6 Zn (2 at 2.31, 2 at 2.34 and 2 at 2.75 Å). P2 has 6 Zn (2 at 2.31, 2 at 2.34 and 2 at 2.75 Å). P3 has 6 Zn (2 at 2.37, 2 at 2.38 and 2 at 2.58 Å).", "Formation energy: −0.219 eV per atom, from hcp Zn (space group P6_3/mmc) and black P (space group Cmce; measured enthalpies start from red P or else from white P, which lies higher).", "Magnetism: no moments survive from a start with parallel spins.", "Band gap (OFR2): 0.43 eV, direct, at Γ."]}, "run_times": {"this_calculation": ["The learned potential PET-MAD, first guess at the structure, which DFT may not use (40 atoms): 10 s on 4 vCPUs (AMD EPYC).", "VASP, OFR2 single point, 3 runs (40 atoms): from 6.9 min (32 k-points) to 10 min (8 k-points, spin-polarised, light settings) on 16 vCPUs (Intel Xeon), summing to 26 min.", "The learned potential PET-OMat, finite-difference Hessian to precondition DFT's relaxation (40 atoms): 13 s on 4 vCPUs (Intel Xeon).", "VASP, OFR2 relaxation (40 atoms, 18 k-points, 4 steps): 17 min on 16 vCPUs (Intel Xeon).", "VASP, OFR2 single point with band energies (40 atoms, 36 k-points, bands at 46 k-points): 33 min on 16 vCPUs (AMD EPYC).", "Together these used 20 vCPU-hours."]}}